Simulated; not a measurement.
{"formula": "Ag5SbO5", "space_group": "C2/m", "property": "band gap", "method": {"name": "HSE06, without phonons or spin–orbit coupling, but for the values that name the coupling", "program": "dft", "known_error": "In our tests on 80 compounds of Cu or Ag, HSE06 missed the measured gap by 0.35 eV on average, and was usually too narrow."}, "notes": ["The change that spin–orbit coupling makes to the gap is from HSE06 made self-consistent with it.", "Coordinates of k are in the reciprocal axes of the conventional cell."], "structure": {"cell": {"a": 12.158, "b": 4.033, "c": 6.967, "beta": 112.46}, "sites": [["Ag", "2a", 0, 0, 0], ["Ag", "4i", 0.3118, 0, 0.6699], ["Ag", "4i", 0.3521, 0, 0.0968], ["Sb", "2c", 0, 0, 0.5], ["O", "2d", 0, 0.5, 0.5], ["O", "4i", 0.0972, 0, 0.3242], ["O", "4i", 0.1479, 0, 0.755]], "relaxed_in": "r²SCAN", "starting_structure": "a calculated one from the Alexandria database"}, "values": {"band_gap_eV": 0.93, "gap_type": "indirect", "valence_top_at": "zone-boundary point k = (1, 0, 0)", "conduction_bottom_at": "Γ", "least_direct_gap_eV": 1.15, "least_direct_gap_at": "Γ", "band_gap_with_spin_orbit_eV": 0.91, "least_direct_gap_with_spin_orbit_eV": 1.06}, "ground_state": {"method": "r²SCAN", "program": "dft", "energy_above_hull_meV_per_atom": 41, "band_gap_eV": 0.34, "band_gap_with_spin_orbit_eV": 0.27, "magnetic_order": "none"}, "run_times": {"this_property": ["HSE06 single point with band energies, 2 runs (11 atoms): 11 s (30 k-points, bands at 1 k-point) and 30 s (108 k-points, bands at 5 k-points) on 16 vCPUs (AMD EPYC).", "HSE06 single point (11 atoms, 108 k-points): 24 s on 16 vCPUs (AMD EPYC).", "HSE06+SOC single point with band energies (11 atoms, 30 k-points, bands at 1 k-point): 53 s on 16 vCPUs (AMD EPYC).", "Together these used 31 vCPU-minutes."]}}